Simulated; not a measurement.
{"formula": "As2O3", "space_group": "P2_1/c", "property": "one free layer's structure and bands, and the energy to peel it off the crystal", "method": {"name": "r²SCAN+rVV10, with HSE06 for the gap that is marked so", "program": "dft", "known_error": "In our tests its exfoliation energies lay within the wide scatter of measurements for three crystals and 35% under the one measurement for a fourth, the gaps of 11 monolayers were on average a fifth narrower than tunnelling spectra give on a substrate (which itself narrows them), and the ionisation energies of three dichalcogenides were within 0.15 eV of the usual values on a substrate, so that with the narrow gaps their affinities came out 0.4 to 0.6 eV too large, while wide-gap BN's ionisation energy was 1.5 eV too small. Those tests were all without HSE06."}, "notes": ["Here k is in the reciprocal vectors of the layer's cell.", "The layer's values leave out spin–orbit coupling.", "The layer was relaxed with about 14 Å of vacuum between its images, keeping its symmetry, and wasn't tested for distortions or unstable vibrations. Its cell is converged to about 0.3% by its stress, with any steps made between relaxations in fixed cells.", "The space group and the ground state are the bulk crystal's, as are the sizes of the errors in the later notes, though their warnings about the method hold for the layer too.", "The remaining notes are on the crystal's structure and ground state.", "The gap in r²SCAN+rVV10 is typically 20 to 30% too narrow, by our tests."], "caution": "Some of these results are doubtful; see the notes after them.", "values": {"exfoliation_energy_meV_per_Å2": 18.9, "exfoliation_energy_meV_per_atom": 45, "layer_band_gap_eV": 4.75, "layer_gap_is_direct": null, "layer_least_direct_gap_eV": 4.8, "layer_least_direct_gap_at": "Γ", "layer_band_gap_hse06_eV": 5.58, "layer_ionisation_energy_eV": 6.32, "layer_electron_affinity_eV": 1.57, "layer_magnetic_order": "none", "layer_thickness_between_outermost_nuclei_Å": 3.93, "layer_strain_when_freed_percent": {"least": -2.4, "greatest": 1.8}, "layer_spacing_in_the_crystal_Å": 6.42, "shortest_contact_between_layers_Å": 3.27}, "structure": {"free_layer": {"layer_group_in_its_standard_setting": "p11a", "cell": {"a": 4.528, "b": 5.237, "gamma": 92.19}, "columns": ["element", "x", "y", "height_Å"], "atoms": [["As", 0.4662, 0.7417, -1.966], ["As", 0.9833, 0.1489, -1.286], ["As", 0.4833, 0.6489, 1.286], ["As", 0.9662, 0.2417, 1.966], ["O", 0.8477, 0.8411, -1.889], ["O", 0.3573, 0.0532, -1.458], ["O", 0.4297, 0.5681, -0.442], ["O", 0.9297, 0.0681, 0.442], ["O", 0.8573, 0.5532, 1.458], ["O", 0.3477, 0.3411, 1.889]], "relaxed_in": "r²SCAN+rVV10"}, "bulk_crystal": {"cell": {"a": 4.525, "b": 12.844, "c": 6.68, "beta": 127.92}, "sites": [["As", "4e", 0.1551, 0.1481, 0.1493], ["As", "4e", 0.2852, 0.099, 0.7413], ["O", "4e", -0.0006, 0.5997, 0.6564], ["O", "4e", 0.1408, 0.2176, 0.5678], ["O", "4e", 0.3129, 0.6399, 0.4491]], "relaxed_in": "r²SCAN+rVV10", "starting_structure": "a measured one from the Crystallography Open Database"}}, "ground_state": {"method": "r²SCAN+rVV10", "program": "dft", "energy_above_hull_meV_per_atom": 0, "magnetic_order": "none"}, "notes_on_the_results": {"notes": ["The layer's gap comes out indirect, with its valence top at Γ and its conduction bottom at a point near k = (0.24, 0.34), but by under 0.1 eV, too little for the method to settle.", "In HSE06, by the DFT code, at the same positions and without spin–orbit coupling, the layer's gap is 5.58 eV, direct or nearly so. The crystal's gap in HSE06 is 5.02 eV.", "The shortest contact between the crystal's layers is As–O, which may be partly a chemical bond, unlike those in the van der Waals crystals of our tests."]}, "run_times": {"this_property": ["r²SCAN+rVV10 single point, 9 runs (20 atoms, 75 k-points): 7 to 15 s each on 16 vCPUs (AMD EPYC), summing to 93 s.", "r²SCAN+rVV10 single point, 2 runs (10 atoms, 25 k-points, cell with vacuum): 16 s each on 4 vCPUs (AMD EPYC).", "r²SCAN+rVV10 relaxation in a fixed cell, 6 runs (10 atoms, 25 k-points, cell with vacuum): from 8 s to 15 s (both of those: 5 steps) on 16 vCPUs (AMD EPYC), summing to 65 s.", "r²SCAN+rVV10 single point with band energies (10 atoms, 25 k-points, bands at 53 k-points, cell with vacuum): 11 s on 16 vCPUs (AMD EPYC).", "r²SCAN+rVV10 single point with band energies, 2 runs (10 atoms, 25 k-points, cell with vacuum): 20 s (bands at 17 k-points) and 24 s (bands at 22 k-points) on 4 vCPUs (AMD EPYC).", "HSE06 single point with band energies, 2 runs (16 k-points): 27 s (20 atoms, bands at 5 k-points) and 32 s (10 atoms, bands at 4 k-points, cell with vacuum) on 16 vCPUs (AMD EPYC).", "Together these used 66 vCPU-minutes."]}}